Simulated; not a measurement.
{"formula": "CuGaCr4S8", "space_group": "F-43m", "property": "band gap and magnetic moments under pressure", "method": {"name": "r²SCAN, from cells of slightly less and more volume with the shape and atoms relaxed, at 0 K", "program": "dft", "known_error": "In our tests of r²SCAN on nine mostly stiff crystals without moments, the gap's dE/d ln V was on average 1.0 eV from the measured one and its dE/dP 7 meV per GPa, though a soft crystal's error per GPa can be many times that, and those tests say nothing of a magnet's slopes."}, "notes": ["The remaining notes are on the crystal's structure and ground state.", "r²SCAN can choose the wrong magnetic order, or give one to a crystal that really has none."], "caution": "The crystal's structure or ground state is in some doubt; see the notes after the results.", "values": {"gap_slope_with_pressure_meV_per_GPa": -13.4, "gap_slope_with_log_volume_eV": 1.3, "least_direct_gap_slope_with_log_volume_eV": 1.3, "log_moment_slope_with_log_volume": 0.44, "hydrostatic_bulk_modulus_GPa": 97.1}, "structure": {"cell": {"a": 9.942}, "sites": [["Cu", "4a", 0, 0, 0], ["Ga", "4c", 0.25, 0.25, 0.25], ["Cr", "16e", 0.6283, 0.6283, 0.6283], ["S", "16e", 0.3831, 0.3831, 0.3831], ["S", "16e", 0.8669, 0.8669, 0.8669]], "relaxed_in": "r²SCAN", "starting_structure": "a calculated one from the Materials Project"}, "ground_state": {"method": "r²SCAN", "program": "dft", "energy_above_hull_meV_per_atom": 0, "band_gap_eV": 0.96, "magnetic_order": "antiferromagnetic"}, "notes_on_the_results": {"notes": ["With 2% less and more volume (steps of 0.02 in ln V), and the shape and atoms relaxed, in the same magnetic order, the pressure changes by +2.03 and −1.85 GPa, which is a bulk modulus of 97.1 GPa.", "The r²SCAN gap changes by −29 meV when squeezed and by +23 meV when stretched, so dE/d ln V is 1.30 eV and dE/dP is −13.4 meV per GPa.", "The gap stays direct, so the least direct gap has nearly the same slope.", "The integral of the spin density's size, which is 0.95 μB per atom, changes by −0.87% when squeezed and by +0.87% when stretched, so d ln m/d ln V is 0.44.", "The remaining notes are on the crystal's structure and ground state.", "Without a U, the gap in r²SCAN of a compound with moments on an open d shell can be several times too narrow."]}, "run_times": {"this_property": ["r²SCAN relaxation in a fixed cell, 5 runs (28 atoms, 96 k-points, spin-polarised): from 38 s (1 step) to 95 s (4 steps) on 16 vCPUs (AMD EPYC), summing to 5.5 min.", "r²SCAN single point with band energies, 3 runs (28 atoms, 96 k-points, bands at 22 k-points, spin-polarised): 42 to 53 s each on 16 vCPUs (AMD EPYC), summing to 2.4 min.", "Together these used 2.1 vCPU-hours."]}}